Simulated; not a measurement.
{"formula": "Rb2DyYS4", "space_group": "P2/m", "property": "relaxed structure and formation energy", "method": {"name": "r²SCAN+rVV10", "program": "our DFT code"}, "notes": ["A learned potential took the relaxation's first steps, and DFT finished it. No distortion of lower symmetry was looked for, except any that an order of spins or orbitals brings, so the crystal may be unstable against one.", "The hull is built from a list of measured and predicted phases of these elements, in the same method. Most of those were relaxed by a learned potential and then loosely by DFT, which in a few left the potential's cell as it was.", "A label such as Rb1 counts that element's sites, in the structure's order.", "The formation energy is relative to bcc Rb, hcp Dy (taken without spin, though weak 5d moments would lower that metal by about 20 meV per atom in r²SCAN with 4f frozen), hcp Y (ferromagnetic in r²SCAN+rVV10, unlike the real metal; the moments lower that metal by about 40 meV per Y atom) and orthorhombic S₈.", "Our list of phases has no other structure of this formula, so none was compared.", "Dy is calculated as trivalent, with its 4f electrons held in the core, so their moment and levels are left out. Its PAW file is pslibrary's, regenerated with an added f projector that was set by agreement with VASP.", "Holding 4f in the core leaves false steps in formation energy from one lanthanide to the next. The energy above the hull mostly cancels these steps. A frozen 4f shell overstates the lanthanides' contraction. In our r²SCAN tests against measured cells, insulators' volumes were typically 2% too large with Pr or Nd and 1 to 2% too small with Dy to Tm, against 0.5% too large with Y, La or Lu.", "The gap in r²SCAN+rVV10 is usually too narrow, but the 4f levels that are left out, above all Pr's and Tb's, can really lie inside a wide gap, and make the real one narrower still."], "values": {"formation_energy_eV_per_atom": -2.182, "energy_above_hull_meV_per_atom": 0, "band_gap_eV": 2.62, "gap_is_direct": true, "least_direct_gap_eV": 2.62, "density_g_per_cm3": 4.25, "volume_Å3_per_atom": 26.91, "magnetic_order_without_4f_moments": "none", "dimensions_of_bonding": 3, "is_polar": false, "nearest_neighbours_Å": {"Dy–S": 2.76, "Y–S": 2.76, "Rb–S": 3.29}, "neighbours": {"Rb1": "6 S (2 at 3.29 and 4 at 3.30 Å) [RbS₆ octahedron, angles 76 to 104°]", "Rb2": "6 S at 3.30 Å [RbS₆ octahedron, angles 76 to 104°]", "Dy": "6 S at 2.76 Å [DyS₆ octahedron, angles 86 to 94°]", "Y": "6 S at 2.76 Å [YS₆ octahedron, angles 86 to 94°]", "S1": "2 Dy at 2.76 Å, 1 Y at 2.76 Å and 3 Rb (1 at 3.29 and 2 at 3.30 Å)", "S2": "1 Dy at 2.76 Å, 2 Y at 2.76 Å and 3 Rb at 3.30 Å"}, "lowest_mixture_of_other_formulas": [{"formula": "RbDyS2", "space_group": "R-3m", "share_of_atoms": 0.5, "formation_energy_eV_per_atom": -2.182, "structure_is_from": "the Materials Project"}, {"formula": "RbYS2", "space_group": "R-3m", "share_of_atoms": 0.5, "formation_energy_eV_per_atom": -2.182, "structure_is_from": "the Materials Project"}], "energy_above_that_mixture_meV_per_atom": 0}, "structure": {"cell": {"a": 7, "b": 4.041, "c": 7.959, "beta": 107.05}, "sites": [["Rb", "1a", 0, 0, 0], ["Rb", "1e", 0.5, 0.5, 0], ["Dy", "1f", 0, 0.5, 0.5], ["Y", "1g", 0.5, 0, 0.5], ["S", "2m", 0.2308, 0, 0.6938], ["S", "2n", 0.2683, 0.5, 0.306]], "relaxed_in": "r²SCAN+rVV10", "before_relaxation": {"source": "a calculated one from the Alexandria database", "space_group": "P2/m", "cell": {"a": 7.072, "b": 4.082, "c": 8.041, "beta": 107.04}, "sites": [["Rb", "1a", 0, 0, 0], ["Rb", "1e", 0.5, 0.5, 0], ["Dy", "1f", 0, 0.5, 0.5], ["Y", "1g", 0.5, 0, 0.5], ["S", "2m", 0.2301, 0, 0.6919], ["S", "2n", 0.269, 0.5, 0.3079]]}}, "notes_on_the_results": {"notes": ["Through its 6 S, Dy shares edges with 2 Dy and 4 Y. Through its 6 S, Y shares edges with 4 Dy and 2 Y. That count leaves out Rb.", "No moments survive from a start with parallel spins.", "The band gap is direct, at Γ. The conduction bands are as low at the zone-boundary point k = (0.5, 0.5, −0.5), to within 0.01 eV. Here k is in the reciprocal axes of the conventional cell."], "on_the_method": {"known_error": "On compounds with a large volume per atom in our tests, it missed measured formation enthalpies by 0.06 eV per atom and volumes by 1.7% on average. Its competing phases and elements may have used any of our builds. Put on one zero, their energies agreed within 0.13 meV per atom in nine of ten, but about one magnetic run in fifty ended in another state."}}, "run_times": {"relaxation_and_ground_state": ["The learned potential PET-OMat, first guess at the structure, which DFT may not use (8 atoms): 6 s on 4 vCPUs (AMD EPYC).", "Our DFT code, r²SCAN+rVV10 single point, 2 runs (8 atoms): 8 s (168 k-points) and 21 s (48 k-points, spin-polarised) on 4 vCPUs.", "Our DFT code, r²SCAN+rVV10 relaxation (8 atoms, 48 k-points, 4 steps): 11 s on 4 vCPUs (AMD EPYC).", "Our DFT code, r²SCAN+rVV10 single point with band energies (8 atoms, 48 k-points, bands at 98 k-points): 4 s on 16 vCPUs (AMD EPYC).", "Our DFT code, r²SCAN+rVV10 single point with band energies (8 atoms, 48 k-points, bands at 20 k-points): 6 s on 4 vCPUs (AMD EPYC).", "Together these used 4.5 vCPU-minutes."]}}